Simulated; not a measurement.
{"formula": "ScMg2Ge", "space_group": "P4/mmm", "property": "optical response and colour of a metal", "method": {"name": "r²SCAN", "program": "dft", "known_error": "In our tests on 21 metals, its reflectance near 633 nm missed the measured one by 4 percentage points in the median, but by 19 to 28 in copper, TiN and AuAl₂, and in an earlier test by 38 in VN."}, "notes": ["The spectrum is that of independent particles, without local fields or spin–orbit coupling. The free electrons' damping isn't calculated, but taken as 0.1 eV. The transitions between bands are smeared by 0.1 eV, and their lifetimes, which would smooth peaks and dips, are left out.", "A reflectance is a flat surface's at normal incidence, and the colour is that of its mirror reflection in daylight. They and ε are means over polarisations. The film is free-standing and has that mean ε, and the sunlight is AM1.5G. The sphere is far smaller than the wavelength, and a value for a range is a mean over photon energy.", "The lowest plasmon is taken as the first energy at which ε₁ rises through zero with an ε₂ under 2, or under 5 if that zero is sharp. The strongest peak of energy loss can lie far higher. Over 8 eV ε₁ often grazes zero, so the plasmon can be many eV wide, and another zero could have counted. Its energy hasn't been tested against measurement."], "values": {"unscreened_plasma_energy_of_free_electrons_eV": 4.82, "least_unscreened_plasma_energy_over_polarisations_eV": 4.32, "polarisation_of_plasmon_and_onset": "across c", "lowest_plasmon_eV": 14.06, "interband_onset_eV": null, "reflectance_percent": {"450 nm": 56, "550 nm": 51, "633 nm": 50, "650 nm": 50}, "permittivity_at_633_nm": {"ε1": 6.3, "ε2": 17}, "interband_ε2": {"0.5 eV": 19, "0.75 eV": 19, "1 eV": 19, "1.25 eV": 16, "1.5 eV": 15, "2 eV": 16, "3 eV": 15, "5 eV": 10}, "colour_CIELAB": {"L*": 77, "a*": -2, "b*": -4, "C*": 5}, "sunlight_absorbed_by_an_opaque_piece_percent": 45, "daylight_through_a_10_nm_film_percent": 22, "width_of_hyperbolic_range_eV": 0.0, "absorption_of_a_small_sphere_in_water_um2_per_um3": {"400 to 700 nm": 13, "700 to 1350 nm": 6.5}, "mean_interband_ε2_from_800_to_2500_nm": 18}, "structure": {"cell": {"a": 4.171, "c": 4.452}, "sites": [["Sc", "1a", 0, 0, 0], ["Mg", "2e", 0, 0.5, 0.5], ["Ge", "1c", 0.5, 0.5, 0]], "relaxed_in": "r²SCAN", "starting_structure": "a calculated one from the Alexandria database"}, "ground_state": {"method": "r²SCAN", "program": "dft", "energy_above_hull_meV_per_atom": 102, "magnetic_order": "none"}, "notes_on_the_results": {"notes": ["The free electrons' plasma energy is 4.82 eV (5.1 across c and 4.3 along c). The plasmon is given for light polarised across c, where the crystal conducts best. That polarisation's ε₁ first rises through zero at 1.61 eV, but with an ε₂ of 18 that is too damped to count as a plasmon. The lowest zero that is sharp, or has little loss, is the plasmon at 14.06 eV.", "Up to 8 eV, the mean ε₂ of the transitions between bands has a local peak of 26 at 2.4 eV. For light polarised across c, the ε₂ of the transitions between bands is already over 1 at 0.3 eV, the lowest energy that is looked at, so no onset is given. A clear window, in which it stays under 1 just above the plasmon, is looked for only where the plasmon lies under 5 eV.", "At 633 nm, depending on the polarisation, it reflects 51% across c and 46% along c, a contrast of 5 points.", "The absorption of a small sphere of it in water has no strong, clear peak between 0.5 and 5 eV, but rises to 52 μm² per μm³ by 5 eV. The sphere's plasmon needs ε₁ near −3.5 and a small ε₂.", "From 0.92 eV to 1.61 eV, ε₁ is negative for one polarisation and positive for another, and that is the widest of several such stretches. But to count as hyperbolic it has to be larger in size than ε₂ in both, and no such range is 0.05 eV wide. Within that stretch it comes nearest at 1.06 eV, where ε is −9.2 + 24i across c and 4.6 + 12i along c."]}, "run_times": {"this_property": ["r²SCAN single point with independent-particle optics (4 atoms, 768 k-points, 384-point k-mesh for the optics, 53 bands, k·p interpolation between the k-points): 15 s on 4 vCPUs (AMD EPYC)."]}}